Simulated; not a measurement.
{"reaction": "MoCl5(NHtBu) → MoCl5 + NHtBu", "what": "Loss of NHtBu from (tert-butylamido)pentachloromolybdenum as a radical, in the gas", "ligands": {"NHtBu": "tert-butylamido"}, "about": "Each species is calculated as one uncharged molecule in vacuum, in its lowest form found, whatever its form in a real solid, liquid or vapour. Molecules are chosen to fill series, and some have never been made.", "series": ["Loss of X from MoCl5X as a radical, in the gas"], "method": {"program": "The DFT code, in Gaussian basis sets, with all electrons and scalar relativity (X2C).", "structures": "Shapes, conformers and spins were searched with the learned potential OrbMol-v2. The lowest few of each spin were then relaxed in PBE0-D3(BJ), which also gave the harmonic vibrations. That used x2c-TZVPPall on C and H, and the energies' basis on other atoms.", "energies": "Single points on those structures, each with a search for lower electronic states, in x2c-TZVPPall (quadruple zeta from K on) with added diffuse functions, and with no counterpoise correction. Open shells are unrestricted, and so is a singlet where that lowers it. Each species has the spin that is lowest in ωB97M-V, which is the main method. ωB97M(2) is a double hybrid. Its second-order term can fail badly for a partly filled d shell, above all in the first row.", "CCSD(T)": "On restricted Hartree–Fock orbitals, in x2c-TZVPPall, plus MP2's change on going to x2c-QZVPPall with added diffuse functions. Hf to Hg instead have cc-pwCVTZ-PP and cc-pwCVQZ-PP, with core potentials. The valence is correlated, with any shells just under it, and the rest is frozen. It isn't extrapolated to a complete basis.", "thermal_terms": "An ideal gas at 1 bar, of rigid rotors with PBE0-D3(BJ)'s unscaled harmonic vibrations. The entropy of modes under about 100 cm⁻¹ is damped by Grimme's formula. Only one conformer counts, so entropies and free energies of floppy molecules are rough. All the methods share these terms, and the spin–orbit shift.", "charges_and_bond_orders": "Intrinsic charges and spin populations come from the DFT code's own form of intrinsic atomic orbitals, and bond orders are Wiberg–Mayer indices in similar orbitals.", "spin_orbit_coupling": "Its shift is that of self-consistent two-component PBE0, in a triple-zeta basis with spin–orbit core potentials on heavy atoms. A light degenerate radical has its first-order lowering instead, and a free F, Cl or Br atom has its hydride's shift plus that lowering (an atom's from the DFT code's built-in PBE atom)."}, "check_against_measurements": "This reaction counts as unchecked, as the check had too few cases like it. On 30 measured transition metals' bond enthalpies (nearly all to F, Cl or methyl, and none of them to Zr or Hf), ωB97M-V is off by a mean of 18 kJ/mol (4.8%), and passes the marks that were set beforehand.", "check_of_the_search": "Of 139 random reactions that were searched again, with 2.5 times the effort and other random starts, 0 of 263 species and 2 of 32 saddles came out over 4 kJ/mol lower. The largest fall in a barrier was 41 kJ/mol (13%). The reaction enthalpies moved by a mean of 0.1 kJ/mol (0.04%). That leaves out 1 whose repeat hadn't ended.", "doubts": ["Some of these results are doubtful; see the notes after them."], "products_less_reactants": {"enthalpy_at_298_K_kJ_per_mol": {"ωB97M-V": 114.2, "PBE0-D3(BJ)": 131.7, "r²SCAN-D4": 147.3, "ωB97M(2)": 164.7, "CCSD(T)": 160.7}, "agreement": "The 5 values agree on its sign. They span 51 kJ/mol, or 44% of ωB97M-V's.", "its_parts_kJ_per_mol": {"ωB97M-V electronic energy": 126.4, "spin–orbit shift": -1.7, "PBE0-D3(BJ) zero-point energy": -11.6, "heating to 298 K": 1.1}, "PBE0-D3(BJ)_entropy_at_298_K_J_per_mol_K": 195, "ωB97M-V_Gibbs_energy_at_1_bar_kJ_per_mol": {"298 K": 56, "500 K": 15, "700 K": -27}, "D3(BJ)_dispersion's_part_of_PBE0's_value_kJ_per_mol": 30.6}, "the_broken_bond_in_PBE0-D3(BJ)": {"ligand": "NHtBu", "distances_Å": {"Mo–N": 1.916}, "bond_order": 1.23, "relaxed_force_constant_N_per_m": 293, "ligand's_intrinsic_charge_e": 0.09, "ligand's_Bader_charge_e": -0.09, "electronic_energy_to_part_the_unrelaxed_fragments_kJ_per_mol": 275, "their_relaxation_afterwards_kJ_per_mol": {"the rest": -114, "the ligand": -17}}, "ceilings_on_the_rate": {"method": "A rough ceiling, as no path was searched: the equilibrium constant, times the rate at which the two products would rejoin if every collision of hard spheres 5 Å across did so, and at most kT/h. A barrier to rejoining, a change of spin or the need to line up makes the real rate lower, perhaps by powers of ten. It's the forward rate alone, in the high-pressure limit, so a small molecule at a reactor's pressure can be far slower, and a surface far faster. The rates aren't checked against measurements, and an error of 10 kJ/mol changes one 8-fold at 300 °C. The methods share their entropies, whose error can be tenfold too, and isn't in the spread.", "200 °C": {"log10_of_the_rate_per_s": {"ωB97M-V": 7.5, "PBE0-D3(BJ)": 5.6, "r²SCAN-D4": 3.8, "ωB97M(2)": 1.9, "CCSD(T)": 2.4}, "spread_across_methods_in_powers_of_ten": 5.6, "in_ωB97M-V": {"set_by": "the products' parting", "ΔH_kJ_per_mol": 113, "log10_of_the_prefactor_of_exp(−ΔH/RT)_per_s": 20.0}}, "300 °C": {"log10_of_the_rate_per_s": {"ωB97M-V": 9.7, "PBE0-D3(BJ)": 8.1, "r²SCAN-D4": 6.7, "ωB97M(2)": 5.1, "CCSD(T)": 5.5}, "spread_across_methods_in_powers_of_ten": 4.6, "in_ωB97M-V": {"set_by": "the products' parting", "ΔH_kJ_per_mol": 112, "log10_of_the_prefactor_of_exp(−ΔH/RT)_per_s": 19.9}}, "400 °C": {"log10_of_the_rate_per_s": {"ωB97M-V": 11.3, "PBE0-D3(BJ)": 9.9, "r²SCAN-D4": 8.7, "ωB97M(2)": 7.3, "CCSD(T)": 7.6}, "spread_across_methods_in_powers_of_ten": 3.9, "in_ωB97M-V": {"set_by": "the products' parting", "ΔH_kJ_per_mol": 111, "log10_of_the_prefactor_of_exp(−ΔH/RT)_per_s": 19.9}}}, "species": [{"species": "MoCl5(NHtBu)", "name": "(tert-butylamido)pentachloromolybdenum", "formula": "C4H10Cl5MoN", "spin": "singlet", "starts_relaxed": {"by the learned potential": 32, "by DFT, until clearly higher": 2}, "in_PBE0-D3(BJ)": {"bonds_to_the_centre": [{"ligand": "Cl", "count": 3, "distances_Å": {"Mo–Cl": 2.307}, "bond_order": 0.84, "relaxed_force_constant_N_per_m": 169, "ligand's_intrinsic_charge_e": -0.3}, {"ligand": "Cl", "count": 1, "distances_Å": {"Mo–Cl": 2.341}, "bond_order": 0.79, "relaxed_force_constant_N_per_m": 110, "ligand's_intrinsic_charge_e": -0.32}, {"ligand": "Cl", "count": 1, "distances_Å": {"Mo–Cl": 2.276}, "bond_order": 0.92, "relaxed_force_constant_N_per_m": 185, "ligand's_intrinsic_charge_e": -0.23}, {"ligand": "NHtBu", "count": 1, "distances_Å": {"Mo–N": 1.916}, "bond_order": 1.23, "relaxed_force_constant_N_per_m": 293, "ligand's_intrinsic_charge_e": 0.09}], "angles_degrees": {"Cl–Mo–Cl": [84, 86, 94, 95, 104, 168, 172], "Cl–Mo–N": [79, 93, 95, 163]}, "centre's_charge_e": {"intrinsic": 1.32, "Bader": 2.33}, "dipole_moment_D": 5.5, "highest_filled_level_eV": -8.15, "orbital_gap_eV": 3.11, "zero_point_energy_kJ_per_mol": 381.2, "entropy_at_298_K_J_per_mol_K": 537, "strongest_harmonic_infrared_bands_[cm⁻¹,km/mol]": [[323, 74], [374, 114], [385, 238], [1200, 112], [1376, 65]], "atoms_Å": "Mo 0.000 0.000 0.000; Cl -1.020 1.279 1.626; Cl 1.899 -0.465 1.287; Cl -0.901 -1.821 1.075; Cl 0.571 -1.467 -1.688; Cl -1.669 0.698 -1.382; C 0.136 3.555 -1.113; C 1.205 2.544 -1.511; C 2.585 3.181 -1.365; C 1.019 2.056 -2.943; N 1.185 1.389 -0.582; H 0.273 3.876 -0.080; H 0.221 4.428 -1.762; H -0.868 3.149 -1.216; H 2.748 3.524 -0.342; H 3.371 2.471 -1.631; H 2.670 4.042 -2.028; H 0.042 1.602 -3.095; H 1.783 1.324 -3.205; H 1.109 2.909 -3.619; H 2.082 1.322 -0.115"}}, {"species": "MoCl5", "name": "molybdenum pentachloride", "formula": "Cl5Mo", "spin": "doublet", "⟨S²⟩_in_ωB97M-V": 0.757, "starts_relaxed": {"by the learned potential": 16, "by DFT, until clearly higher": 6}, "in_PBE0-D3(BJ)": {"bonds_to_the_centre": [{"ligand": "Cl", "count": 2, "distances_Å": {"Mo–Cl": 2.229}, "bond_order": 1.02, "relaxed_force_constant_N_per_m": 234, "ligand's_intrinsic_charge_e": -0.21}, {"ligand": "Cl", "count": 2, "distances_Å": {"Mo–Cl": 2.291}, "bond_order": 0.89, "relaxed_force_constant_N_per_m": 210, "ligand's_intrinsic_charge_e": -0.31}, {"ligand": "Cl", "count": 1, "distances_Å": {"Mo–Cl": 2.205}, "bond_order": 1.07, "relaxed_force_constant_N_per_m": 226, "ligand's_intrinsic_charge_e": -0.17}], "angles_degrees": {"Cl–Mo–Cl": [89, 93, 119, 121, 174]}, "centre's_charge_e": {"intrinsic": 1.2, "Bader": 2.09}, "centre's_intrinsic_spin_population": 0.89, "dipole_moment_D": 0.82, "highest_filled_level_eV": -7.73, "orbital_gap_eV": 2.44, "zero_point_energy_kJ_per_mol": 17.7, "entropy_at_298_K_J_per_mol_K": 401, "strongest_harmonic_infrared_bands_[cm⁻¹,km/mol]": [[151, 13], [180, 4], [396, 198], [429, 148], [452, 115]], "atoms_Å": "Mo 0.000 0.000 0.000; Cl -1.721 0.029 -1.417; Cl -1.262 -1.284 1.418; Cl 0.102 1.559 1.590; Cl 1.571 -1.539 -0.168; Cl 1.106 1.438 -1.401"}}, {"species": "NHtBu", "name": "tert-butylaminyl radical", "formula": "C4H10N", "smiles": "CC(C)(C)[NH]", "spin": "doublet", "⟨S²⟩_in_ωB97M-V": 0.754}], "notes_on_the_results": {"doubts": ["ωB97M-V's reaction energy is 47 kJ/mol below CCSD(T)'s 173 (both electronic), so the main value is unsure."]}, "run_times": ["search over shapes, conformers and spins, with the learned potential OrbMol-v2, 3 runs (6 to 21 atoms): 22 to 83 s each on 4 vCPUs (AMD EPYC, Intel Xeon).", "PBE0-D3(BJ) relaxations and vibrations, in the DFT code (21 atoms): 387 s on 16 vCPUs (AMD EPYC).", "single points in four functionals, with PBE0's charges and bond orders, in the DFT code (21 atoms): 318 s on 16 vCPUs (AMD EPYC).", "PBE0-D3(BJ) relaxations and vibrations, in the DFT code, 2 runs (6 to 15 atoms): 48 to 1,957 s each on 4 vCPUs (AMD EPYC).", "single points in four functionals, with PBE0's charges and bond orders, in the DFT code, 2 runs (6 to 15 atoms): 65 to 144 s each on 4 vCPUs (AMD EPYC).", "PBE0 single points without and with spin–orbit coupling, in the DFT code (21 atoms): 56 s on 8 vCPUs (AMD EPYC).", "CCSD(T) in a triple-zeta basis, and MP2 in a quadruple-zeta one, in the DFT code (21 atoms): 56 s on one H200.", "PBE0 single points without and with spin–orbit coupling, in the DFT code, 2 runs (6 to 15 atoms): 94 to 109 s each on 4 vCPUs (AMD EPYC).", "CCSD(T) in a triple-zeta basis, and MP2 in a quadruple-zeta one, in the DFT code, 2 runs (6 to 15 atoms): 133 to 484 s each on 16 vCPUs (AMD EPYC).", "PBE0-D3(BJ) single points of the two unrelaxed fragments, in the DFT code (6 atoms): 20 s on 8 vCPUs (AMD EPYC)."]}